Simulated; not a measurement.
{"formula": "Co8Zn", "space_group": "I4/mmm", "property": "surface energy and work function", "of": {"face": "(1 1 0)", "terminations": ["3 Co, with 3 Co at 1.70 Å beneath it as cut", "Co2Zn, with 3 Co at 1.80 Å beneath it as cut"]}, "method": {"name": "r²SCAN on a slab", "program": "dft", "known_error": "In our r²SCAN tests on four faces of Fe and Ni, work functions were 0.25 to 1.0 eV too low, and Fe's mean surface energy matched measurement; other magnets' are untested."}, "notes": ["The slab was started in the crystal's magnetic order, and no other was tried at the face.", "The surface stress is rough: in our test on one face of a metal, it went from 0.8 to 1.9 N/m with the mesh and the thickness.", "The moments are sizes, for each element's outermost atoms, however deep those lie. Each is within a sphere whose radius is about 0.4 of its atom's shortest bond, so a change in that bond at the face changes the value by that alone.", "The cut breaks 42.5 Co–Co (2.46 to 2.57 Å) and 21.3 Co–Zn (2.53 to 2.54 Å) bonds per nm², for the two new faces together.", "The slab's two sides differ, so its energy and stress are their means, and any pair of numbers is in the order of the terminations.", "The slab is bare and stoichiometric. A learned potential (PET-OMat) chose its cut and starting positions, from which r²SCAN relaxed it, with its middle held. A reconstruction may have been missed, and no other thickness was tried.", "The remaining notes are on the crystal's structure and ground state.", "r²SCAN puts the magnetic metals Cr, Fe and Co too low in energy beside many of their compounds, so one that has been made can seem unstable, most of all where that element is among its competing phases.", "r²SCAN can give a metal moments that are too large, or that the real one lacks, and can choose the wrong order."], "values": {"mean_surface_energy_J_per_m2": 2.15, "work_function_eV": [4.36, 4.34], "mean_tensile_surface_stress_averaged_over_directions_N_per_m": 2.2, "outer_atoms_move_out_from_slab_middle_A": [{"Co": -0.02}, {"Co": -0.09, "Zn": 0.11}], "moment_within_spheres_of_topmost_atoms_μB": [{"Co": 2.04}, {"Co": 1.96}], "their_moment_within_spheres_in_the_crystal_μB": [{"Co": 1.9}, {"Co": 1.91}]}, "structure": {"cell": {"a": 7.481, "c": 3.556}, "sites": [["Co", "8h", 0.3284, 0.3284, 0], ["Co", "8i", 0.3381, 0, 0], ["Zn", "2a", 0, 0, 0]], "relaxed_in": "r²SCAN", "starting_structure": "a calculated one from the Alexandria database", "slab": {"atoms": 18, "thickness_A": 10.6, "surface_cell": {"a": 3.56, "b": 5.58, "gamma": 71.4}}}, "ground_state": {"method": "r²SCAN", "program": "dft", "energy_above_hull_meV_per_atom": 32, "magnetic_order": "ferromagnetic"}, "run_times": {"this_property": ["The learned potential PET-OMat, first guess at the structure, which DFT may not use (9 atoms): 8 s on 4 vCPUs (Intel Xeon).", "The learned potential PET-OMat, screening and relaxations of candidate slabs, 3 runs (at most 96 atoms): from 38 s (1 face) to 3.2 min (13 faces) on 16 vCPUs (AMD EPYC), summing to 4.5 min.", "r²SCAN relaxation in a fixed cell, 3 runs (spin-polarised, cell with vacuum): from 56 s (18 atoms, 121 k-points, 5 steps) to 2.0 min (54 atoms, 30 k-points, 4 steps) on 16 vCPUs (AMD EPYC), summing to 4.2 min.", "r²SCAN relaxation in a fixed cell (27 atoms, 55 k-points, spin-polarised, cell with vacuum, 4 steps): 7 s on one H100 GPU.", "r²SCAN single point, 3 runs (spin-polarised): from 93 s (45 atoms, 64 k-points, cell with vacuum) to 1.9 min (54 atoms, 64 k-points, cell with vacuum) on 16 vCPUs (AMD EPYC), summing to 5.0 min.", "r²SCAN single point, 5 runs (spin-polarised): from 2.5 min (9 atoms, 2,048 k-points) to 5.5 min (9 atoms, 2,304 k-points) on 4 vCPUs (Intel Xeon), summing to 22 min.", "Together these used 5.1 vCPU-hours and 7 s of an H100.", "These runs were for 4 cuts of its faces together."]}}